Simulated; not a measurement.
{"formula": "Nd3MnAlS7", "space_group": "P6_3", "property": "electric field gradients and quadrupole couplings", "method": {"name": "r²SCAN", "program": "our DFT code", "known_error": "In our tests on 74 crystals, none a known magnet or with a U, 83 quadrupole couplings lay typically 10% from the measured ones, but small ones can be far off, and in four salts with nearly degenerate d orbitals Fe's Mössbauer splittings were mostly 1.6 to 3 times too large."}, "notes": ["The gradients are for atoms at rest. Vzz is the tensor's principal value of largest size. A coupling is the size of eQVzz/h, for the isotope's tabulated quadrupole moment Q (Stone, IAEA, INDC(NDS)-0833, 2021). A site's number counts its element's sites in the structure's order.", "The gradients are those of the magnetic state, whose order, uneven filling of the orbitals or slight distortion can give a site a gradient or an asymmetry that the structure's symmetry forbids. Where it makes a site's atoms differ, the largest is given. An NQR line leaves out the hyperfine field of that order, which would split it.", "Any hyperfine field from the 4f moments of Nd is left out.", "The remaining notes are on the crystal's structure and ground state.", "Nd is calculated as trivalent, with its 4f electrons held in the core, so their moment and levels are left out. Its PAW file is pslibrary's, regenerated with an added f projector that was set by agreement with VASP.", "r²SCAN can choose the wrong magnetic order, or give one to a crystal that really has none."], "caution": "Some of these results are doubtful; see the notes after them.", "structure": {"cell": {"a": 10.009, "c": 6.146}, "sites": [["Nd", "6c", 0.1466, 0.3774, 0], ["Mn", "2a", 0, 0, 0.3016], ["Al", "2b", "1/3", "2/3", 0.4213], ["S", "2b", "1/3", "2/3", 0.783], ["S", "6c", 0.0951, 0.2373, 0.565], ["S", "6c", 0.0981, 0.5776, 0.2735]], "relaxed_in": "r²SCAN", "starting_structure": "a calculated one from the Materials Project"}, "values": {"sites": {"Nd": {"Vzz_1e21_V_per_m2": null}, "Mn": {"Vzz_1e21_V_per_m2": -0.38, "asymmetry": 0.0, "isotope": "55Mn", "quadrupole_coupling_size_MHz": 3.02, "highest_NQR_line_MHz": 0.906}, "Al": {"Vzz_1e21_V_per_m2": -0.32, "asymmetry": 0.0, "Vzz_axis": "along c (towards a neighbouring S)", "isotope": "27Al", "quadrupole_coupling_size_MHz": 1.15, "highest_NQR_line_MHz": 0.344}, "S1": {"Vzz_1e21_V_per_m2": 3.83, "asymmetry": 0.0, "isotope": "33S", "quadrupole_coupling_size_MHz": 6.43, "highest_NQR_line_MHz": 3.21}, "S2": {"Vzz_1e21_V_per_m2": 1.83, "asymmetry": 0.88, "isotope": "33S", "quadrupole_coupling_size_MHz": 3.07, "highest_NQR_line_MHz": 1.72}, "S3": {"Vzz_1e21_V_per_m2": 3.12, "asymmetry": 0.13, "isotope": "33S", "quadrupole_coupling_size_MHz": 5.24, "highest_NQR_line_MHz": 2.63}}}, "ground_state": {"method": "r²SCAN", "program": "our DFT code", "energy_above_hull_meV_per_atom": 0, "magnetic_order_without_4f_moments": "antiferromagnetic"}, "notes_on_the_results": {"notes": ["In 10²¹ V/m², Vzz comes out as −10.0 (asymmetry 0.79) at Nd. That isn't given as a value, since the 4f electrons are frozen as a round shell, which leaves out their own gradient.", "By Löwdin's projections, Al's p orbital along the axis of Vzz holds 0.57 electrons, and the two across it 0.55 each on average. These counts move charge from anions to cations, so they compare only between sites with like neighbours, and to about 0.03 electron. In our tests an imbalance of under 0.2 electron followed the gradient poorly.", "Where the asymmetry is near 1, Vzz's sign and axis say little.", "The remaining notes are on the crystal's structure and ground state.", "Without a U, the gap in r²SCAN of a compound with moments on an open d shell can be several times too narrow."]}, "run_times": {"this_property": ["Our DFT code, r²SCAN single point with electric field gradients (24 atoms, 96 k-points, spin-polarised): 35 s on 16 vCPUs (AMD EPYC).", "Our DFT code, r²SCAN single point (24 atoms, 96 k-points, spin-polarised): 43 s on 16 vCPUs (AMD EPYC).", "Together these used 21 vCPU-minutes."]}}